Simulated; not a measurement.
{"material": "amorphous SiO₂/largely crystalline HfO₂ with an oxide layer of 75% Ti and 25% W", "family": "dipole layers between amorphous silica and largely crystalline hafnia", "design": {"dopant": "W", "codopant": "Ti", "share": 75}, "added_cations_1e14_per_cm2": {"Ti": 5.44, "W": 1.81}, "method": "Learned potentials made this structure. NEP89 quenched the two films, and PET-MAD relaxed them, and then, with every mass set to 25 u, melted the middle of the stack at 5000 K, held it at 3200 K for 4.5 ps, cooled it to 1400 K in 9 ps and then to 100 K, and relaxed it. r²SCAN at 500 eV (PAW, Γ point, dipole correction) then relaxed it for up to 12 steps, towards 0.12 eV/Å. Atoms tagged 0 stayed where the potentials put them, and those tagged 2 moved as one body. The undoped stacks' and crystalline oxides' values were calculated beforehand in the DFT code, with the same PAW files. A threshold shift is the vacuum step of a blank, which is the same stack with a layer of HfO₂, less this stack's.", "check_against_measurements": "This method missed its check: for six elements, differences between mean shifts were 0.32 V off, where 0.25 was allowed and predicting no change gives 0.44. That supports a large change's direction, and not its size. The other quantities are unchecked. Measured with Ti alone, in other stacks: about +0.25 V for 1 nm of its oxide (Maeng et al., Applied Physics Letters 96, 082905, 2010). No measured shift was compared for W.", "limits": "There is no silicon channel, gate metal or fixed charge, and the layer was put at the interface by hand. The potentials have no explicit long-range electrostatics. PET-MAD's energies favour large dipoles more than r²SCAN's do, so it probably exaggerates differences between layers. The slab's free faces can set its gap. The melt's height is fixed by an assumed volume for each oxide, which the added thickness mostly repeats.", "note": "This is one small glass. Its step scatters from glass to glass by 0.6 to 1.2 V, depending on the layer, so only the mean of many is a prediction. A state's shares are as the DFT code divides it among the atoms, and another division would give other shares.", "zero_of_the_shifts": "The blank only adds HfO₂ to HfO₂, which should shift nothing, yet its vacuum step lies 0.26 ± 0.05 V from that of the stack with no layer, for an unknown cause. So the zero of these shifts is unsure by about that much, and those from the blank were mostly more negative than the measured ones. This layer's mean shift is negative from the blank and positive from the stack with no layer, so the calculation doesn't show which way it moves a threshold.", "threshold_shift_of_all_cells_V": {"mean": -0.244, "standard_error": 0.078, "cells": 125, "mean_from_the_stack_with_no_layer": 0.011}, "r2SCAN": {"vacuum_step_hafnia_less_silica_eV": -2.22, "slab_gap_eV": 3.352, "highest_filled_state_shares": {"Si": 0.0, "O": 0.97, "Hf": 0.0, "Ti": 0.0, "W": 0.02}, "lowest_empty_state_shares": {"Si": 0.0, "O": 0.19, "Hf": 0.04, "Ti": 0.76, "W": 0.0}, "threshold_shift_V": 0.677, "largest_force_left_eV_per_angstrom": 0.106, "dopants": {"Ti": {"effective_coordination_number": 4.59, "oxygen_bond_angstrom": 1.889, "share_of_its_oxygens_on_Si": 0.08, "share_of_its_oxygens_on_Hf": 0.79}, "W": {"effective_coordination_number": 3.81, "oxygen_bond_angstrom": 1.772, "share_of_its_oxygens_on_Si": 0.12, "share_of_its_oxygens_on_Hf": 0.62}}, "Si_O_Si_bridges": 46, "oxygens_on_one_Si": 4, "O_O_bonds": 0}, "structure_from_the_learned_potentials": {"cell_angstrom": [10.5, 10.5, 30.0], "elements": "Si O Si Si Si O O O O Si O O Si O O O O O Si O O Si O O Si Si O Si O Si O O O O Si O O Si O Si O O O Si Si O Si Si Si O Si O O O Si O O O O O O O O Si O O O O O Si O O Hf O Hf O O O O O O Hf O O O Hf Hf O Hf O O Hf Hf Hf O O Hf O Hf O O Hf Hf Hf O Hf O O O Hf O O Hf Hf Hf O O O O O O Hf O O Hf O O O O O O O O O O Hf O O Hf Hf O O O O O O Ti Ti O O O O W O O O O O Ti Ti W O O O Ti O O O O Ti", "tags": "00001001110001000001110011011001110110111000011011000011100110111100100022121212221221212222211121112112212222112212212112211122222111111211111111111111111111111111111111", "positions_angstrom": [[8.664, 9.329, 6.466], [10.185, 8.838, 6.405], [7.684, 6.596, 6.319], [7.259, 2.282, 8.745], [7.89, 8.746, 11.818], [2.057, 10.131, 6.387], [5.978, 1.662, 7.951], [2.623, 5.521, 11.362], [4.293, 7.439, 12.121], [2.853, 2.417, 9.259], [9.453, 3.037, 5.472], [3.985, 9.291, 7.862], [4.941, 5.082, 6.492], [9.916, 10.193, 9.509], [10.035, 4.465, 7.721], [1.264, 8.725, 8.451], [8.048, 9.364, 7.986], [1.68, 3.224, 8.518], [7.469, 8.053, 8.786], [10.277, 9.308, 16.281], [3.569, 7.303, 9.661], [1.397, 1.044, 11.452], [6.226, 5.941, 5.976], [8.746, 0.332, 5.856], [5.304, 4.388, 9.406], [3.908, 6.383, 10.976], [8.416, 2.32, 7.63], [9.147, 0.64, 10.588], [4.224, 3.204, 9.475], [5.539, 1.998, 6.406], [4.389, 0.881, 6.135], [0.232, 5.977, 12.49], [0.214, 7.931, 10.748], [7.893, 1.446, 9.973], [3.386, 0.126, 7.177], [2.4, 2.062, 10.74], [0.456, 4.799, 10.181], [2.026, 5.938, 6.34], [8.576, 10.204, 11.766], [4.881, 8.938, 12.015], [6.783, 3.723, 9.323], [6.88, 1.986, 5.483], [7.811, 8.13, 5.718], [4.512, 8.522, 9.164], [0.859, 4.606, 8.635], [10.347, 1.536, 11.209], [1.529, 2.602, 13.74], [1.22, 8.806, 6.829], [1.145, 4.967, 11.642], [5.159, 5.398, 10.645], [9.922, 4.499, 6.092], [8.8, 5.603, 5.697], [1.813, 5.718, 7.941], [5.887, 7.891, 8.645], [10.397, 7.53, 12.295], [1.224, 3.674, 12.576], [6.434, 8.894, 12.44], [4.932, 5.23, 8.096], [3.539, 5.602, 5.874], [1.644, 10.07, 10.817], [1.769, 1.164, 13.014], [0.9, 5.006, 5.576], [4.766, 9.473, 10.472], [0.657, 9.204, 9.855], [7.844, 8.115, 10.324], [8.835, 7.746, 12.648], [4.967, 3.49, 6.182], [1.839, 7.519, 6.087], [0.791, 8.387, 13.334], [8.409, 1.913, 6.059], [7.998, 6.759, 7.934], [3.024, 1.074, 8.42], [6.126, 5.305, 23.002], [7.237, 3.556, 22.711], [1.182, 0.177, 17.017], [9.959, 0.053, 22.514], [5.7, 10.487, 18.88], [7.568, 1.806, 24.525], [6.002, 1.741, 20.862], [4.759, 1.803, 24.477], [9.958, 3.548, 22.51], [3.461, 0.053, 24.1], [8.13, 6.513, 17.242], [1.989, 0.052, 22.708], [7.239, 0.058, 22.712], [9.851, 5.416, 16.788], [0.874, 1.802, 22.991], [3.668, 4.151, 18.772], [0.876, 8.803, 22.993], [2.317, 8.804, 24.523], [2.316, 1.805, 24.517], [8.714, 3.553, 24.098], [0.876, 5.302, 22.992], [7.165, 1.518, 19.0], [5.805, 3.25, 15.066], [7.56, 9.266, 17.431], [6.126, 8.807, 23.0], [1.016, 3.255, 19.123], [3.643, 7.156, 16.95], [9.313, 4.749, 18.638], [4.71, 0.056, 22.517], [9.924, 6.863, 20.424], [9.93, 3.68, 20.408], [8.713, 0.055, 24.1], [7.57, 5.304, 24.528], [10.044, 0.248, 20.385], [10.011, 1.804, 24.47], [4.76, 5.304, 24.476], [1.988, 7.053, 22.71], [6.123, 1.806, 23.001], [2.136, 7.084, 15.709], [3.574, 1.852, 20.078], [3.462, 7.052, 24.102], [3.459, 3.553, 24.101], [4.435, 0.133, 20.434], [9.956, 7.052, 22.51], [4.76, 8.802, 24.473], [0.395, 8.725, 20.861], [2.317, 5.303, 24.522], [9.988, 6.983, 15.47], [2.891, 3.065, 14.54], [8.716, 7.053, 24.101], [7.57, 8.809, 24.527], [8.446, 5.202, 20.794], [4.871, 3.414, 20.312], [8.856, 4.108, 15.862], [4.708, 7.053, 22.517], [10.012, 5.301, 24.467], [4.708, 3.553, 22.518], [1.989, 3.555, 22.705], [10.012, 8.798, 24.469], [5.841, 8.806, 20.847], [8.874, 2.043, 19.847], [3.247, 8.968, 20.427], [0.559, 1.835, 20.998], [7.373, 5.573, 19.102], [0.649, 5.31, 20.9], [7.238, 7.056, 22.717], [9.106, 2.176, 15.743], [4.572, 7.232, 20.343], [0.887, 10.252, 18.973], [5.787, 7.216, 18.716], [5.582, 5.399, 20.711], [8.146, 10.202, 19.82], [4.639, 5.12, 13.438], [2.131, 9.93, 15.298], [1.783, 8.437, 19.191], [0.925, 8.262, 15.124], [4.613, 8.348, 15.732], [0.44, 7.244, 18.717], [4.105, 9.827, 13.097], [2.543, 1.84, 17.174], [4.387, 4.184, 14.839], [4.241, 5.317, 16.306], [10.242, 1.484, 17.177], [2.54, 8.986, 17.641], [8.127, 7.49, 19.723], [8.032, 0.895, 14.655], [8.621, 8.145, 16.278], [3.972, 9.806, 14.898], [2.24, 3.441, 17.928], [7.606, 8.806, 15.048], [7.5, 1.423, 17.061], [1.372, 4.591, 16.858], [6.993, 0.017, 15.779], [0.297, 2.41, 14.718], [6.487, 3.552, 19.024], [3.111, 6.89, 18.986], [5.243, 0.429, 15.477], [6.99, 8.884, 19.131]]}, "structure_after_r2SCAN": {"cell_angstrom": [10.5, 10.5, 30.0], "elements": "Si O Si Si Si O O O O Si O O Si O O O O O Si O O Si O O Si Si O Si O Si O O O O Si O O Si O Si O O O Si Si O Si Si Si O Si O O O Si O O O O O O O O Si O O O O O Si O O Hf O Hf O O O O O O Hf O O O Hf Hf O Hf O O Hf Hf Hf O O Hf O Hf O O Hf Hf Hf O Hf O O O Hf O O Hf Hf Hf O O O O O O Hf O O Hf O O O O O O O O O O Hf O O Hf Hf O O O O O O Ti Ti O O O O W O O O O O Ti Ti W O O O Ti O O O O Ti", "tags": "00001001110001000001110011011001110110111000011011000011100110111100100022121212221221212222211121112112212222112212212112211122222111111211111111111111111111111111111111", "positions_angstrom": [[8.664, 9.329, 6.466], [10.185, 8.838, 6.405], [7.684, 6.596, 6.319], [7.259, 2.282, 8.745], [7.856, 8.724, 11.819], [2.057, 10.131, 6.387], [5.978, 1.662, 7.951], [2.633, 5.458, 11.35], [4.2, 7.422, 12.134], [2.848, 2.415, 9.267], [9.453, 3.037, 5.472], [3.985, 9.291, 7.862], [4.941, 5.082, 6.492], [9.91, 10.189, 9.542], [10.035, 4.465, 7.721], [1.264, 8.725, 8.451], [8.048, 9.364, 7.986], [1.68, 3.224, 8.518], [7.469, 8.053, 8.786], [10.121, 9.572, 16.454], [3.564, 7.294, 9.647], [1.379, 1.082, 11.487], [6.226, 5.941, 5.976], [8.746, 0.332, 5.856], [5.3, 4.385, 9.406], [3.884, 6.37, 10.96], [8.416, 2.32, 7.63], [9.122, 0.631, 10.612], [4.22, 3.199, 9.48], [5.539, 1.998, 6.406], [4.389, 0.881, 6.135], [0.305, 6.055, 12.531], [0.264, 7.988, 10.818], [7.884, 1.44, 9.974], [3.386, 0.126, 7.177], [2.373, 2.098, 10.757], [0.441, 4.823, 10.184], [2.026, 5.938, 6.34], [8.502, 10.202, 11.777], [4.838, 8.902, 12.064], [6.781, 3.723, 9.323], [6.88, 1.986, 5.483], [7.811, 8.13, 5.718], [4.512, 8.522, 9.164], [0.859, 4.606, 8.635], [10.313, 1.521, 11.26], [1.415, 2.657, 13.794], [1.22, 8.806, 6.829], [1.126, 4.99, 11.648], [5.151, 5.394, 10.656], [9.922, 4.499, 6.092], [8.8, 5.603, 5.697], [1.813, 5.718, 7.941], [5.887, 7.891, 8.645], [10.406, 7.593, 12.354], [1.129, 3.706, 12.606], [6.399, 8.8, 12.459], [4.932, 5.23, 8.096], [3.539, 5.602, 5.874], [1.658, 10.119, 10.83], [1.727, 1.229, 13.064], [0.9, 5.006, 5.576], [4.735, 9.443, 10.513], [0.681, 9.232, 9.868], [7.853, 8.095, 10.325], [8.829, 7.762, 12.666], [4.967, 3.49, 6.182], [1.839, 7.519, 6.087], [0.697, 8.482, 13.464], [8.409, 1.913, 6.059], [7.998, 6.759, 7.934], [3.024, 1.074, 8.42], [5.926, 5.615, 23.278], [7.038, 3.865, 22.988], [1.059, 0.412, 17.19], [9.759, 0.362, 22.79], [5.561, 10.787, 19.135], [7.368, 2.116, 24.802], [5.848, 2.039, 21.128], [4.559, 2.112, 24.754], [9.758, 3.858, 22.786], [3.262, 0.362, 24.377], [7.999, 6.773, 17.498], [1.79, 0.361, 22.985], [7.039, 0.367, 22.988], [9.723, 5.682, 17.027], [0.674, 2.112, 23.267], [3.522, 4.427, 19.036], [0.676, 9.112, 23.269], [2.117, 9.113, 24.799], [2.117, 2.115, 24.793], [8.514, 3.862, 24.375], [0.676, 5.611, 23.268], [7.022, 1.824, 19.229], [5.591, 3.393, 15.403], [7.398, 9.521, 17.668], [5.927, 9.116, 23.276], [0.88, 3.522, 19.391], [3.39, 7.333, 17.161], [9.143, 4.97, 18.855], [4.51, 0.365, 22.794], [9.76, 7.18, 20.704], [9.778, 3.965, 20.657], [8.513, 0.364, 24.376], [7.37, 5.613, 24.804], [9.9, 0.542, 20.624], [9.811, 2.113, 24.746], [4.56, 5.614, 24.752], [1.788, 7.362, 22.986], [5.923, 2.115, 23.277], [1.874, 7.282, 15.945], [3.424, 2.144, 20.372], [3.262, 7.361, 24.378], [3.26, 3.862, 24.377], [4.301, 0.435, 20.701], [9.757, 7.361, 22.786], [4.56, 9.112, 24.749], [0.239, 9.036, 21.131], [2.117, 5.612, 24.798], [9.782, 7.24, 15.681], [2.725, 3.173, 14.657], [8.516, 7.362, 24.377], [7.37, 9.118, 24.803], [8.306, 5.501, 21.024], [4.72, 3.716, 20.58], [8.831, 4.352, 16.037], [4.509, 7.362, 22.793], [9.812, 5.61, 24.743], [4.509, 3.862, 22.794], [1.789, 3.864, 22.981], [9.812, 9.107, 24.745], [5.682, 9.107, 21.113], [8.737, 2.323, 20.074], [3.102, 9.278, 20.646], [0.387, 2.127, 21.27], [7.246, 5.855, 19.331], [0.474, 5.611, 21.17], [7.038, 7.366, 22.993], [9.017, 2.414, 15.886], [4.421, 7.522, 20.587], [0.712, 10.528, 19.17], [5.652, 7.501, 18.988], [5.402, 5.693, 21.005], [8.006, 10.491, 20.057], [4.542, 5.232, 13.668], [2.01, 10.109, 15.466], [1.626, 8.731, 19.433], [0.738, 8.481, 15.271], [4.408, 8.475, 15.95], [0.278, 7.522, 18.99], [4.099, 9.778, 13.204], [2.399, 2.099, 17.427], [4.186, 4.311, 15.054], [3.936, 5.474, 16.499], [10.148, 1.753, 17.326], [2.347, 9.207, 17.844], [7.979, 7.778, 19.976], [7.851, 1.152, 14.854], [8.458, 8.41, 16.496], [3.846, 9.902, 15.001], [2.099, 3.699, 18.191], [7.441, 9.071, 15.268], [7.395, 1.679, 17.294], [1.214, 4.852, 17.136], [6.836, 0.291, 15.999], [0.159, 2.458, 14.757], [6.329, 3.841, 19.285], [2.956, 7.17, 19.242], [5.07, 0.565, 15.618], [6.834, 9.176, 19.381]]}, "run_times": ["melt and quench of 2 cells with the learned potential PET-MAD, 64 runs (170 atoms): 3,708 to 6,446 s each on 4 vCPUs (AMD EPYC).", "r²SCAN relaxation, 128 runs (170 atoms): 111 to 1,023 s each on 16 vCPUs (AMD EPYC, Intel Xeon).", "HSE06 single point, 4 runs (170 atoms): 633 to 946 s each on 16 vCPUs (AMD EPYC, Intel Xeon)."]}